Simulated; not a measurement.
{"formula": "CsPbBr3", "space_group": "Pnma", "property": "the elastic constants, and the bulk, shear and Young's moduli", "method": {"name": "small strains, starting from the crystal as relaxed in BLYP", "program": "our DFT code", "run_in": "BLYP", "as_run": ["Our DFT code strained the relaxed crystal, in BLYP."], "in_general": "The cell is strained slightly along each independent direction, its atoms are relaxed, and the elastic constants are read from the stresses, in the ground state's own method and magnetic order. The moduli are Hill's means for a dense polycrystal at 0 K. They say how a perfect crystal gives at first, and nothing of when it yields or breaks. Our DFT code, VASP or ABINIT gives the forces and stresses, and our own scripts fit the constants to them. Outside our DFT code they also relax the atoms, and they correct VASP's stress for its cutoff."}, "notes": ["Our DFT code strained the relaxed crystal, in BLYP."], "values": {"bulk_modulus_in_GPa": 15, "shear_modulus_in_GPa": 6, "Young's_modulus_in_GPa": 17}, "structure": {"cell": {"a": 8.704, "b": 12.128, "c": 8.481}, "sites": [["Cs", "4c", 0.0542, 0.25, 0.4851], ["Pb", "4a", 0, 0, 0], ["Br", "4c", 0.482, 0.25, 0.5776], ["Br", "8d", 0.2098, 0.5399, 0.7078]], "relaxed_in": "BLYP", "starting_structure": "a measured one from the Crystallography Open Database"}, "notes_on_the_results": {"notes": ["Elastic constants in GPa (atoms relaxed under strains of about 1%, x along a and y in the plane of a and b): C₁₁ = 23.9, C₁₂ = 8.8, C₁₃ = 13.5, C₂₂ = 27.7, C₂₃ = 9.5, C₃₃ = 20.3, C₄₄ = 4.9, C₅₅ = 9.2, C₆₆ = 5.8.", "A polycrystal, by Hill's mean: bulk modulus 15.0 GPa, shear modulus 6.3 GPa, Young's modulus 16.6 GPa, Poisson's ratio 0.32."]}, "run_times": {"this_calculation": ["Our DFT code, BLYP relaxation in a fixed cell for the elastic constants, 7 runs (20 atoms, 24 k-points): from 14 s (4 steps) to 38 s (6 steps) on 16 vCPUs (AMD EPYC), summing to 2.6 min."]}}